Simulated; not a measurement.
{"formula": "ZnSiAsP", "space_group": "Cc", "property": "Bader charges", "method": {"name": "r²SCAN, with Bader's analysis of the density", "program": "our DFT code", "known_error": "In our tests on over 100 crystals, our DFT code's and VASP's mean charges of an element differed by 0.01 e in the median, and by about 0.3 e at most, in perchlorates, where our DFT code's match a calculation with all the electrons."}, "notes": ["A Bader charge is not an oxidation state: in a salt it's usually smaller, and in an alloy it also counts how the atoms share the space.", "Our own script averages the atoms' charges, and gives any maximum of the density on a bond between two like atoms of a non-metal or metalloid to those atoms.", "The remaining notes are on the crystal's structure and ground state.", "The gap in r²SCAN is typically 20 to 30% too narrow, by our tests."], "structure": {"cell": {"a": 7.771, "b": 7.766, "c": 6.576, "beta": 125.75}, "sites": [["Zn", "4a", 0, 0.1338, 0], ["Si", "4a", 0.0137, 0.3803, 0.4998], ["As", "4a", 0.1403, 0.1307, 0.7499], ["P", "4a", 0.1256, 0.3842, 0.2502]], "relaxed_in": "r²SCAN", "starting_structure": "a calculated one from the Open Quantum Materials Database"}, "values": {"mean_charges_e": {"Zn": 0.63, "Si": 1.76, "As": -1.01, "P": -1.37}, "mean_basin_volumes_Å3": {"Zn": 14.9, "Si": 10.9, "As": 27.9, "P": 26.8}}, "ground_state": {"method": "r²SCAN", "program": "our DFT code", "energy_above_hull_meV_per_atom": 4, "magnetic_order": "none"}, "run_times": {"this_property": ["Our DFT code, r²SCAN single point with Bader charges (8 atoms, 245 k-points): 22 s on 4 vCPUs (AMD EPYC)."]}}